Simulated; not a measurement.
{"formula": "KB5O6(OH)4·2H2O", "space_group": "Aea2", "property": "refractive index and optical absorption", "method": {"name": "r²SCAN+rVV10 by independent particles, moved to HSE06's gap, without excitons, local fields, phonons or spin–orbit coupling", "program": "dft", "known_error": "In our tests on 54 crystals with direct gaps over 1.2 eV, it missed the refractive index measured below the gap by 3% on average, while Abbe numbers were about a quarter too high, and absorption near the edge was often only half the measured."}, "notes": ["Local fields would lower the index and the absorption most for light polarised perpendicular to its layers. In our tests on four layered semiconductors, that index less the one within the layers was 0.2 to 0.6 too high, so a large birefringence may be half the real one, and a small one many times too small or of the wrong sign.", "The onsets share the error of HSE06's gap. In our tests on 19 crystals other than halides to which it gave over 6 eV, HSE06 missed the measured gap, mostly an edge of absorption, by 0.65 eV on average, and was usually too narrow.", "The remaining notes are on the crystal's structure and ground state.", "The gap in r²SCAN+rVV10 is typically 20 to 30% too narrow, by our tests."], "caution": "The crystal's structure or ground state is in some doubt; see the notes after the results.", "structure": {"cell": {"a": 10.951, "b": 11.071, "c": 8.826}, "sites": [["K", "4a", 0, 0, -0.0017], ["H", "8b", 0.0119, 0.2427, 0.2699], ["H", "8b", 0.0237, 0.3566, 0.1639], ["H", "8b", 0.1609, 0.1721, 0.7295], ["H", "8b", 0.251, 0.3147, 0.1442], ["B", "4a", 0, 0, 0.4025], ["B", "8b", 0.1909, 0.0949, 0.3071], ["B", "8b", 0.2067, 0.4454, 0.9996], ["O", "8b", 0.0145, 0.1736, 0.7571], ["O", "8b", 0.0672, 0.0855, 0.3051], ["O", "8b", 0.0836, 0.4305, 1.0003], ["O", "8b", 0.215, 0.3851, 0.5917], ["O", "8b", 0.2379, 0.0268, 0.9031], ["O", "8b", 0.2486, 0.1742, 0.2135]], "relaxed_in": "r²SCAN+rVV10", "starting_structure": "a calculated one from the Materials Project"}, "values": {"refractive_index_at_long_wavelengths": 1.46, "electronic_permittivity": 2.15, "refractive_index_at_589_nm": 1.47, "refractive_index_at_589_nm_by_polarisation": {"along a": 1.5, "along b": 1.46, "along c": 1.45}, "birefringence_at_long_wavelengths": 0.049, "birefringence_at_589_nm": 0.05, "abbe_number": 87, "onset_of_direct_absorption_at_1_per_μm_eV": 8.24, "onset_above_band_gap_eV": 0.67, "onset_of_direct_absorption_at_10_per_μm_eV": 9.43, "direct_absorption_at_589_nm_per_μm": 0, "efficiency_of_an_ideal_solar_cell_0.5_μm_thick_by_direct_absorption_percent": 0.0}, "measured": ["Measured: refractive index 1.436 (santite, at 589 nm, single value given for orthorhombic crystal)."], "ground_state": {"method": "r²SCAN+rVV10", "program": "dft", "energy_above_hull_meV_per_atom": 6, "magnetic_order": "none"}, "notes_on_the_results": {"notes": ["Every transition is moved up by 1.31 eV, which makes the least direct gap 7.57 eV, as in HSE06. That is also its band gap.", "The transition across r²SCAN+rVV10's least direct gap, at Γ, is forbidden or nearly so: its Kane energy 2|p|²/m is under 0.01 eV. The first transition at that point whose mean Kane energy is 1 eV or more lies 1.06 eV higher.", "Direct absorption that is under 1 per μm, but can still matter in a thick piece, begins at the least direct gap of 7.57 eV.", "Some polarisation reaches 1 per μm at 8.17 eV, and at 8.29 eV all of them do, a spread of 0.12 eV. By axis, it is first reached at 8.17 eV along a, 8.29 eV along b and 8.26 eV along c.", "Up to 15 eV, the mean ε₂, smoothed, has peaks of 1.6 at 9.8 eV and 2.4 at 10.6 eV.", "The remaining notes are on the crystal's structure and ground state.", "Learned potentials relaxed some other structures of this formula and put them higher, and DFT didn't calculate them, so one may still be lower."]}, "run_times": {"this_property": ["HSE06 single point with band energies (52 atoms, 16 k-points, bands at 3 k-points): 58 s on 16 vCPUs (AMD EPYC).", "r²SCAN+rVV10 single point with independent-particle optics, 2 runs (52 atoms, 32 k-points): 26 s (1 k-point for the optics, 92 empty bands) and 4.3 min (136 empty bands) on 16 vCPUs (AMD EPYC).", "Together these used 91 vCPU-minutes."]}}